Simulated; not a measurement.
{"formula": "Rb2CrO4", "space_group": "Pnma", "property": "electric field gradients and quadrupole couplings", "method": {"name": "r²SCAN", "program": "dft", "known_error": "In our tests on 74 crystals, 83 quadrupole couplings of various elements lay typically 10% from the measured ones, and within 25% four times in five, though small ones can be far off."}, "notes": ["The gradients are for atoms at rest. Vzz is the tensor's principal value of largest size. A coupling is the size of eQVzz/h, for the isotope's tabulated quadrupole moment Q (Stone, IAEA, INDC(NDS)-0833, 2021). A site's number counts its element's sites in the structure's order.", "The remaining notes are on the crystal's structure and ground state.", "In a chromate or an alkali metal's vanadate, the gap in r²SCAN can be too wide, as four were by 15 to 23% in our tests."], "caution": "Some of these results are doubtful; see the notes after them.", "values": {"sites": {"Rb1": {"Vzz_1e21_V_per_m2": -3.73, "asymmetry": 0.7, "Vzz_axis": "at 34° to its shortest bond (to O)", "isotope": "87Rb", "quadrupole_coupling_size_MHz": 12.1, "highest_NQR_line_MHz": 6.5}, "Rb2": {"Vzz_1e21_V_per_m2": 1.3, "asymmetry": 0.09, "Vzz_axis": "at 72° to its shortest bond (to O)", "isotope": "87Rb", "quadrupole_coupling_size_MHz": 4.19, "highest_NQR_line_MHz": 2.1}, "Cr": {"Vzz_1e21_V_per_m2": -0.47, "asymmetry": 0.88, "isotope": "53Cr", "quadrupole_coupling_size_MHz": 1.7, "highest_NQR_line_MHz": 0.953}, "O1": {"Vzz_1e21_V_per_m2": 3.14, "asymmetry": 0.09, "isotope": "17O", "quadrupole_coupling_size_MHz": 1.94, "highest_NQR_line_MHz": 0.582}, "O2": {"Vzz_1e21_V_per_m2": 2.79, "asymmetry": 0.15, "isotope": "17O", "quadrupole_coupling_size_MHz": 1.73, "highest_NQR_line_MHz": 0.515}, "O3": {"Vzz_1e21_V_per_m2": 2.98, "asymmetry": 0.23, "isotope": "17O", "quadrupole_coupling_size_MHz": 1.85, "highest_NQR_line_MHz": 0.548}}}, "structure": {"cell": {"a": 8.007, "b": 6.042, "c": 10.714}, "sites": [["Rb", "4c", 0.0161, 0.25, 0.1964], ["Rb", "4c", 0.3327, 0.25, 0.9106], ["Cr", "4c", 0.2666, 0.25, 0.5786], ["O", "4c", 0.2053, 0.25, 0.4319], ["O", "4c", 0.471, 0.25, 0.5863], ["O", "8d", 0.1928, 0.0279, 0.6476]], "relaxed_in": "r²SCAN", "starting_structure": "a measured one from the Crystallography Open Database"}, "measured": ["The measured quadrupole coupling of its Rb atoms is 9.43 MHz, for ⁸⁷Rb, the larger of two sites' couplings, by nuclear magnetic resonance, on a single crystal (quoted by Bräuniger, Molecules, 2024)."], "ground_state": {"method": "r²SCAN", "program": "dft", "energy_above_hull_meV_per_atom": 0, "magnetic_order": "none"}, "notes_on_the_results": {"notes": ["Where the asymmetry is near 1, Vzz's sign and axis say little."]}, "run_times": {"this_property": ["r²SCAN single point with electric field gradients (28 atoms, 72 k-points): 12 s on 16 vCPUs (AMD EPYC)."]}}